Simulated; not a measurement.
{"formula": "PdGa2Br6Cl2", "space_group": "C2/m", "property": "band gap", "method": {"name": "HSE06, without phonons or spin–orbit coupling, but for the values that name the coupling", "program": "dft", "known_error": ""}, "notes": ["If this gap lies between the filled and the empty d levels of Pd, excitations within that shell can absorb light far below it.", "HSE06's band edges were sought on its k-mesh, at points where the ground state's bands lie at or near their edges, and where its own levels pointed to a narrower gap. So a place that symmetry doesn't fix is usually taken from those bands, and is only rough.", "Coordinates of k are in the reciprocal axes of the conventional cell."], "structure": {"cell": {"a": 12.243, "b": 7.516, "c": 7.11, "beta": 93.25}, "sites": [["Pd", "2a", 0, 0, 0], ["Ga", "4i", 0.2145, 0, 0.3302], ["Br", "4i", 0.1603, 0, 0.6337], ["Br", "8j", 0.1194, 0.2291, 0.1477], ["Cl", "4i", 0.3868, 0, 0.3017]], "relaxed_in": "r²SCAN+rVV10", "starting_structure": "a calculated one from the Open Quantum Materials Database"}, "values": {"band_gap_eV": 2.8, "gap_type": "indirect", "valence_top_at": "zone-boundary point k = (0, 0, 0.5)", "conduction_bottom_at": "zone-boundary point k = (0.5, 0.5, 0)", "least_direct_gap_eV": 2.9, "least_direct_gap_at": "near k = (0.22, 0.47, 0.33)", "band_gap_with_spin_orbit_eV": 2.76}, "ground_state": {"method": "r²SCAN+rVV10", "program": "dft", "energy_above_hull_meV_per_atom": 0, "band_gap_eV": 1.67, "magnetic_order": "none"}, "notes_on_the_results": {"notes": ["The gap with spin–orbit coupling is HSE06's, less the 0.04 eV that the coupling takes from the gap in r²SCAN on this structure."]}, "run_times": {"this_property": ["HSE06 single point with band energies (11 atoms, 36 k-points, bands at 5 k-points): 20 s on 16 vCPUs (Intel Xeon).", "r²SCAN single point, 2 runs (11 atoms): 17 s (30 k-points) and 24 s (135 k-points) on 4 vCPUs (Intel Xeon).", "r²SCAN single point with band energies, 2 runs (11 atoms, 30 k-points): 10 s (bands at 83 k-points) and 11 s (bands at 76 k-points) on 16 vCPUs (Intel Xeon).", "r²SCAN single point with band energies (11 atoms, 30 k-points, bands at 17 k-points): 17 s on 4 vCPUs (Intel Xeon).", "r²SCAN+SOC single point with band energies (11 atoms, 30 k-points, with a search for the band edges over many further k-points): 39 s on 16 vCPUs (Intel Xeon).", "Together these used 25 vCPU-minutes.", "Of these, the runs added for a study of the band edges with spin–orbit coupling (methods run: r²SCAN, r²SCAN+SOC) used 20 vCPU-minutes.", "A calculation may also rest on runs that weren't added for it."]}}